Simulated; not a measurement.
{"formula": "BaCu2GeS4", "space_group": "P3_121", "property": "surface energy and band edges", "of": {"face": "(1 0 -1 0)", "termination": "S, with S at 0.08 Å and BaCu at 0.31 Å beneath it as cut"}, "method": {"name": "r²SCAN on a slab, with HSE06 for the band edges that are marked so", "program": "dft", "known_error": "In our tests on ten faces, ionisation energies were on average 0.4 eV off in HSE06 and 0.8 in r²SCAN, and up to 1.1 and 1.7 too low (MgO), and seven faces' affinities 0.3 and 0.4 eV off on average, and up to 0.9 and 1.2; the surface energy is untested."}, "notes": ["The band edges are the crystal's own, and leave out the face's states in the gap.", "The cut parts a slightly buckled plane of atoms, and a face that ends in the whole plane can have very different values.", "The cut breaks 8.3 Ba–S (3.19 to 3.25 Å), 8.3 Cu–S (2.33 to 2.39 Å) and 2.1 Ge–S (2.24 Å) bonds per nm², for the two new faces together.", "The slab is bare and stoichiometric. A learned potential (PET-OMat) chose its cut and starting positions, from which r²SCAN relaxed it, with its middle held. A reconstruction may have been missed.", "The remaining notes are on the crystal's structure and ground state.", "A measured crystal that otherwise matches it is reported with a distortion to a lower symmetry, which the calculated one lacks.", "r²SCAN puts Cu's and Ag's filled d levels too high, so such a compound's gap is typically 0.6 to 1.1 eV too narrow, and can close."], "caution": "Some of these results are doubtful; see the notes after them.", "values": {"surface_energy_J_per_m2": 0.62, "ionisation_energy_eV": 4.61, "electron_affinity_eV": 3.15, "ionisation_energy_hse06_eV": 5.23, "electron_affinity_hse06_eV": 2.84, "gap_at_face_eV": 1.11, "filled_surface_states_above_valence_top_eV": 0.18, "empty_surface_states_below_conduction_bottom_eV": 0.16, "tensile_surface_stress_averaged_over_directions_N_per_m": 0.2, "outer_atoms_move_out_from_slab_middle_A": {"S": -0.72}}, "structure": {"cell": {"a": 6.229, "c": 15.446}, "sites": [["Ba", "3a", 0.4318, 0, "1/3"], ["Cu", "6c", 0.0684, 0.4218, 0.4221], ["Ge", "3b", 0.2886, 0, "5/6"], ["S", "6c", 0.0461, 0.5306, 0.0528], ["S", "6c", 0.0944, 0.7632, 0.498]], "relaxed_in": "r²SCAN", "starting_structure": "a measured one from the Crystallography Open Database", "slab": {"atoms": 72, "thickness_A": 16.2, "surface_cell": {"a": 6.23, "b": 15.45, "gamma": 90.0}}}, "ground_state": {"method": "r²SCAN", "program": "dft", "energy_above_hull_meV_per_atom": 0, "magnetic_order": "none"}, "notes_on_the_results": {"notes": ["Relaxing forms new Cu–S bonds of 2.18 Å in place of severed ones.", "It moves S atoms by up to 1.6 Å, so the values are of a face that has rearranged, and may no longer end as it was cut.", "Another cut of this face gives 0.57 J/m², as the mean of its two sides.", "Another cut of this face gives 0.58 J/m², as the mean of its two sides.", "The remaining notes are on the crystal's structure and ground state.", "The crystal's relaxation began in space group P3_1 with 24 atoms in the primitive cell, and ended within 0.03 Å of the higher symmetry of space group P3_121."]}, "run_times": {"this_property": ["The learned potential PET-OMat, first guess at the structure, which DFT may not use (24 atoms): 10 s on 4 vCPUs (AMD EPYC).", "The learned potential PET-OMat, screening and relaxations of candidate slabs, 4 runs: from 86 s (at most 128 atoms, 1 face) to 7.3 min (at most 128 atoms, 13 faces) on 16 vCPUs (AMD EPYC), summing to 16 min.", "r²SCAN relaxation in a fixed cell, 10 runs (cell with vacuum): from 38 s (48 atoms, 6 k-points, 5 steps) to 6.0 min (144 atoms, 4 k-points, 7 steps) on 16 vCPUs (AMD EPYC), summing to 20 min.", "r²SCAN single point, 22 runs: from 20 s (72 atoms, 2 k-points, cell with vacuum) to 9.3 min (144 atoms, 18 k-points, cell with vacuum) on 16 vCPUs, summing to 42 min.", "r²SCAN single point, 4 runs: from 28 s (24 atoms, 40 k-points) to 42 s (48 atoms, 2 k-points, cell with vacuum) on 4 vCPUs (AMD EPYC), summing to 2.3 min.", "r²SCAN single point with band energies, 5 runs (cell with vacuum): from 2.5 min (72 atoms, 8 k-points, bands at 14 k-points) to 8.0 min (144 atoms, 5 k-points, bands at 11 k-points) on 16 vCPUs (AMD EPYC), summing to 22 min.", "r²SCAN single point with band energies (24 atoms, 36 k-points, bands at 1 k-point): 14 s on 4 vCPUs (AMD EPYC).", "HSE06 single point with band energies (24 atoms, 36 k-points, bands at 1 k-point): 1.9 min on 16 vCPUs (AMD EPYC).", "HSE06 single point, 4 runs (cell with vacuum): from 63 s (48 atoms, 2 k-points) to 9.1 min (96 atoms, 3 k-points) on 16 vCPUs (AMD EPYC), summing to 14 min.", "Together these used 31 vCPU-hours.", "These runs were for 5 cuts of its faces together."]}}